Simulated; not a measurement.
{"formula": "SrGa2GeO6", "space_group": "C2/c", "property": "elastic stiffness", "method": {"name": "r²SCAN, from the stresses under small strains with the atoms relaxed, at 0 K", "program": "dft", "known_error": "In our tests of r²SCAN on semiconductors and insulators without moments, the bulk modulus was typically 6% from the measured one (167 crystals), and the shear modulus 4%, mostly too high (57)."}, "notes": ["The remaining notes are on the crystal's structure and ground state.", "The gap in r²SCAN is typically 20 to 30% too narrow, by our tests."], "caution": "Some of these results are doubtful; see the notes after them.", "values": {"bulk_modulus_GPa": null, "shear_modulus_GPa": null, "young_modulus_GPa": null, "poisson_ratio": null, "elastically_stable": null, "elastic_constants_GPa": null, "density_g_per_cm3": 4.64}, "structure": {"cell": {"a": 11.063, "b": 9.209, "c": 6.373, "beta": 119.35}, "sites": [["Sr", "4e", 0, 0.1897, 0.25], ["Ga", "8f", 0.2007, 0.4432, 0.1574], ["Ge", "4e", 0, 0.8164, 0.25], ["O", "8f", 0.1065, 0.0767, 0.6799], ["O", "8f", 0.1064, 0.2736, 0.0155], ["O", "8f", 0.1655, 0.4298, 0.4138]], "relaxed_in": "r²SCAN", "starting_structure": "a calculated one from the Alexandria database"}, "ground_state": {"method": "r²SCAN", "program": "dft", "energy_above_hull_meV_per_atom": 84, "magnetic_order": "none"}, "notes_on_the_results": {"notes": ["A strain of about 1% moves atoms by up to 0.30 Å, and that cell ends about 2 meV per atom below the relaxed crystal. So the crystal is unstable, or only a small barrier keeps it from a lower structure, and there are no reliable elastic constants. Atoms of the site Sr move furthest, one of them roughly along [101], under the strain ε₅ = −1.5%, ε₆ = +1.5% (x along a and y in the plane of a and b).", "A linear fit to the stresses all the same gives, in GPa, C₁₁ = 85.1, C₁₂ = 40.8, C₁₃ = 45.5, C₂₂ = 82.8, C₂₃ = 53.8, C₃₃ = 181, C₄₄ = 12.0, C₅₅ = 45.4, C₆₆ = −8.2, C₁₅ = 2.0, C₂₅ = 4.5, C₃₅ = −23.4, C₄₆ = −28.9 (atoms relaxed under strains of about 1%, x along a and y in the plane of a and b). By those the crystal would be mechanically unstable, but such a fit can't show that it is. These numbers may be far off, and don't count as results.", "That fit includes the lower structure's stress, so its numbers aren't this crystal's."]}, "run_times": {"this_property": ["r²SCAN relaxation in a fixed cell for the elastic constants, 8 runs (20 atoms, 75 k-points): from 16 s (5 steps) to 39 s (8 steps) on 16 vCPUs (AMD EPYC), summing to 3.4 min."]}}